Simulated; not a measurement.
{"formula": "Sb2O2(SO4)", "space_group": "P2_12_12", "property": "Mössbauer parameters", "of": {"nucleus": "121Sb"}, "method": {"name": "r²SCAN+rVV10", "program": "dft", "known_error": "In our tests its isomer shifts missed 16 measured ones by 0.5 mm/s on average, and its quadrupole couplings missed 83 measured ones of various elements, three of them Sb's, by 10% in the median."}, "notes": ["The parameters are for atoms at rest. Velocities are for the γ ray of 37.13 keV. The coupling is eQVzz, for the ground level's tabulated quadrupole moment Q of −543 mb (Stone, IAEA, INDC(NDS)-0833, 2021).", "The isomer shift is against InSb, from the density at the nucleus by a straight line that is fitted to the measured shifts of 16 sites. In our tests that line put InSb itself at +0.47 mm/s, and not at zero. How well it ranks similar crystals hasn't been tested.", "Spin–orbit coupling is left out, which can move the gradients at and beside Sb. In our tests it moved some heavy elements' by next to nothing, and Bi's in Bi₂Se₃ by over half.", "The remaining notes are on the crystal's structure and ground state.", "The gap in r²SCAN+rVV10 is typically 20 to 30% too narrow, by our tests.", "With spin–orbit coupling a gap in r²SCAN+rVV10 is usually too narrow, so it needn't be nearer the real one than the gap without."], "structure": {"cell": {"a": 4.993, "b": 10.84, "c": 4.956}, "sites": [["Sb", "4c", 0.1338, 0.3143, 0.2059], ["S", "2a", 0, 0, 0.191], ["O", "4c", 0.0073, 0.7497, 0.8648], ["O", "4c", 0.0433, 0.1089, 0.3636], ["O", "4c", 0.239, 0.9824, 0.0154]], "relaxed_in": "r²SCAN+rVV10", "starting_structure": "a guess, made by putting other elements into another crystal's structure, and relaxing or resizing it with learned potentials"}, "values": {"sites": {"Sb": {"isomer_shift_mm_per_s": -5.01, "quadrupole_coupling_mm_per_s": 20.08, "Vzz_1e21_V_per_m2": -45.8, "asymmetry": 0.76, "Vzz_axis": "at 45° to its shortest bond (to O)"}}}, "ground_state": {"method": "r²SCAN+rVV10", "program": "dft", "energy_above_hull_meV_per_atom": 0, "magnetic_order": "none"}, "notes_on_the_results": {"notes": ["By Löwdin's projections, Sb's valence shell holds 1.73 s and 1.79 p electrons, of which the p orbital along the axis of Vzz holds 0.82 electrons, and the two across it 0.48 each on average. These counts move charge from anions to cations, so they compare only between sites with like neighbours, and to about 0.03 electron. In our tests such counts followed large changes of a gradient, but not always those of about 10%. In a few test crystals an s electron was worth about −19 mm/s of shift, and a p electron +1."]}, "run_times": {"this_property": ["r²SCAN+rVV10 single point with electric field gradients (18 atoms, 168 k-points): 15 s on 16 vCPUs (AMD EPYC).", "r²SCAN+rVV10 single point (18 atoms, 168 k-points): 15 s on 16 vCPUs (AMD EPYC).", "Together these used 8.0 vCPU-minutes."]}}